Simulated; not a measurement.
{"formula": "Ta2NiSe7", "space_group": "C2/m", "property": "relaxed structure and formation energy", "method": {"name": "r²SCAN+rVV10", "program": "dft", "known_error": "On layered crystals in our tests, it missed measured formation enthalpies by 0.08 eV per atom and volumes by 1.9% on average. Its competing phases and elements may have used any of our builds. Put on one zero, their energies agreed within 0.13 meV per atom in nine of ten, but about one magnetic run in fifty ended in another state."}, "notes": ["The values with spin–orbit coupling rest on a further run, with no atom moved. All the others leave it out.", "The hull is built from a list of measured and predicted phases of these elements, in the same method. Most of those were relaxed by a learned potential and then loosely by DFT, which in a few left the potential's cell as it was.", "In our tests the cohesive energies of 22 transition metals missed by 0.4 eV per atom on average, and a compound carries its elements' errors in proportion.", "The states at the Fermi level are averaged over about 0.1 eV.", "A label such as Ta1 counts that element's sites, in the structure's order.", "The formation energy is relative to ferromagnetic fcc Ni, bcc Ta and trigonal Se.", "Our list of phases has no other structure of this formula, so none was compared."], "structure": {"cell": {"a": 13.997, "b": 3.495, "c": 18.633, "beta": 108.59}, "sites": [["Ni", "4i", 0.1896, 0, 0.2112], ["Ta", "4i", 0.2723, 0, 0.9106], ["Ta", "4i", 0.3477, 0, 0.6012], ["Se", "4i", 0.0223, 0, 0.4178], ["Se", "4i", 0.0668, 0, 0.2943], ["Se", "4i", 0.1353, 0, 0.9879], ["Se", "4i", 0.2394, 0, 0.7004], ["Se", "4i", 0.3002, 0, 0.4465], ["Se", "4i", 0.3429, 0, 0.1727], ["Se", "4i", 0.4161, 0, 0.8607]], "relaxed_in": "r²SCAN+rVV10", "before_relaxation": {"source": "a calculated one from the Materials Project", "space_group": "C2/m", "cell": {"a": 14.683, "b": 3.515, "c": 18.65, "beta": 107.78}, "sites": [["Ni", "4i", 0.1898, 0, 0.2091], ["Ta", "4i", 0.272, 0, 0.9095], ["Ta", "4i", 0.3473, 0, 0.6], ["Se", "4i", 0.0276, 0, 0.4201], ["Se", "4i", 0.0709, 0, 0.2957], ["Se", "4i", 0.1408, 0, 0.9881], ["Se", "4i", 0.2445, 0, 0.7009], ["Se", "4i", 0.295, 0, 0.4442], ["Se", "4i", 0.339, 0, 0.1728], ["Se", "4i", 0.4125, 0, 0.8605]]}}, "values": {"formation_energy_eV_per_atom": -0.696, "energy_above_hull_meV_per_atom": 10, "cohesive_energy_eV_per_atom": 4.75, "band_gap_eV": 0.0, "states_at_fermi_level_per_eV_per_atom": 0.12, "unenhanced_sommerfeld_coefficient_mJ_per_K2_per_mol_of_atoms": 0.27, "density_g_per_cm3": 7.48, "volume_Å3_per_atom": 21.6, "magnetic_order": "none", "formation_energy_with_spin_orbit_eV_per_atom": -0.694, "band_gap_with_spin_orbit_eV": 0.0, "states_at_fermi_level_with_spin_orbit_per_eV_per_atom": 0.11, "dimensions_of_bonding": 2, "is_polar": false, "nearest_neighbours_Å": {"Ni–Se": 2.39, "Ta–Se": 2.47, "Se–Se": 2.57}, "neighbours": {"Ni": "6 Se at 2.39 to 2.66 Å and 2 Ta at 3.04 Å [NiSe₆ octahedron, uneven bonds, angles 79 to 106°]", "Ta1": "6 Se at 2.47 to 2.74 Å and 2 Ni at 3.04 Å [TaSe₆ octahedron, uneven bonds, angles 83 to 102°]", "Ta2": "8 Se at 2.61 to 2.74 Å", "Se1": "1 Se at 2.57 Å and 2 Ta at 2.63 Å", "Se2": "1 Se at 2.57 Å, 2 Ta at 2.61 Å and 1 Ni at 2.66 Å", "Se3": "3 Ta (2 at 2.60 and 1 at 2.74 Å)", "Se4": "2 Ni at 2.39 Å (94° apart), 1 Ta at 2.74 Å and 5 Se (2 at 3.14, 2 at 3.20 and 1 at 3.21 Å)", "Se5": "3 Ta (2 at 2.64 and 1 at 2.74 Å) and 2 Se at 3.14 Å", "Se6": "1 Ni at 2.47 Å and 2 Ta at 2.54 Å", "Se7": "2 Ni at 2.40 Å and 1 Ta at 2.47 Å"}, "shortest_distances_of_other_pairs_Å": {"Ni–Ni": 3.5, "Ta–Ta": 3.5}, "lowest_mixture_of_other_formulas": [{"formula": "TaSe3", "space_group": "P2_1/m", "share_of_atoms": 0.6, "formation_energy_eV_per_atom": -0.762, "structure_is_from": "the Materials Project"}, {"formula": "Ta2Ni3Se8", "space_group": "Pbam", "share_of_atoms": 0.325, "formation_energy_eV_per_atom": -0.685, "structure_is_from": "the Materials Project"}, {"formula": "NiSe2", "space_group": "Pa-3", "share_of_atoms": 0.075, "formation_energy_eV_per_atom": -0.346, "structure_is_from": "the Materials Project"}], "energy_above_that_mixture_meV_per_atom": 10}, "notes_on_the_results": {"notes": ["DFT reaches this structure both by itself and after a learned potential has taken the relaxation's first steps. No distortion of lower symmetry was looked for, except any that an order of spins or orbitals brings, so the crystal may be unstable against one.", "Through its 6 Se, Ni shares edges with 2 Ni and 4 Ta. Through its 6 Se, Ta1 shares edges with 2 Ni and 4 Ta. Through its 8 Se, Ta2 shares faces with 2 Ta, and edges with 2 Ni and 2 Ta.", "The strongest bonds, judged by their lengths, form layers, and the shortest contact between those is Se–Se at 3.32 Å.", "No lower state came from starting with parallel or opposed spins.", "It has no gap, as the valence and conduction bands overlap, by at least 0.33 eV.", "With spin–orbit coupling it has no gap, as the valence and conduction bands overlap by at least 0.26 eV. Without it there is none, as they overlap by at least 0.33 eV. The two overlaps come from different k-points, so a change in them needn't all be the coupling's."]}, "run_times": {"relaxation_and_ground_state": ["r²SCAN+rVV10 single point, 12 runs: from 13 s (20 atoms, 96 k-points, light settings) to 73 s (40 atoms, 48 k-points, spin-polarised, light settings) on 16 vCPUs (AMD EPYC), summing to 6.6 min.", "r²SCAN+rVV10 relaxation, 5 runs (20 atoms): from 18 s (40 k-points, 5 steps) to 73 s (96 k-points, 12 steps) on 16 vCPUs (AMD EPYC), summing to 3.5 min.", "r²SCAN+rVV10 single point with band energies, 2 runs (20 atoms, 144 k-points): 21 s (bands at 24 k-points) and 49 s (bands at 177 k-points) on 16 vCPUs (AMD EPYC).", "r²SCAN+rVV10 single point with density of states (20 atoms, 48 k-points, 384-point k-mesh for the density of states): 28 s on 16 vCPUs (AMD EPYC).", "r²SCAN+rVV10+SOC single point with density of states (20 atoms, 48 k-points, 384-point k-mesh for the density of states): 20 min on 16 vCPUs (AMD EPYC).", "r²SCAN+rVV10+SOC single point with band energies (20 atoms, 48 k-points, bands at 12 k-points): 44 s on 16 vCPUs (AMD EPYC).", "Together these used 8.7 vCPU-hours."]}}